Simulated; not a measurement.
{"formula": "V2Ru3Ga", "space_group": "P4/mmm", "property": "orbital make-up of the electronic states", "method": {"name": "r²SCAN, with Löwdin's projections of the states", "program": "our DFT code", "known_error": "In our tests on 61 crystals, our DFT code and VASP agreed within 0.05 eV on a centre and 1 point on a share nine times in ten, but another choice of orbitals often changes a share by 10 to 60% of itself, and typically moves a centre by 0.1 eV, or by 0.3 for an early metal's d and 0.7 for a metal's p."}, "notes": ["Our DFT code projects the states on free atoms' orbitals, made orthogonal by Löwdin's method, and our own script averages over energy, so counts and shares are approximate.", "A shell's centre is the mean energy of the middle 80% of its filled states, over all its element's atoms, and its marks are the means around their 10% and 90% points. Its count includes its share of the bonds, so a formally empty shell has one too.", "Energies are from the Fermi level, and states are counted down to −12 eV, or −17 for V 3d, Ga 4s and Ga 4p. A shell may have gaps between its marks, so its centre is a mean and needn't be a level. Weight in a distant band can pull a mark far out, and the centre too.", "Densities of states are of both spins, and are converged to about 5%, except beside narrow peaks and in dips. Those at the Fermi level are averaged over about 0.1 eV, so beside a steep edge they take in its tail.", "The rest of the states lies in shells that aren't named, such as most elements' outer s, or in no orbital, as between the atoms. Most metals' empty p shells aren't projected on, so their neighbours' counts and shares take in part of that weight."], "caution": "The crystal's structure or ground state is in some doubt; see the notes after the results.", "structure": {"cell": {"a": 2.992, "c": 8.963}, "sites": [["V", "2g", 0, 0, 0.1693], ["Ru", "1c", 0.5, 0.5, 0], ["Ru", "2h", 0.5, 0.5, 0.3283], ["Ga", "1b", 0, 0, 0.5]], "relaxed_in": "r²SCAN", "starting_structure": "a calculated one from the Alexandria database"}, "values": {"filled_shells": {"V 3d": {"electrons_per_atom": 3.7, "centre_eV": -2.96, "lower_mark_eV": -5.0, "upper_mark_eV": -0.6}, "Ru 4d": {"electrons_per_atom": 7.3, "centre_eV": -3.35, "lower_mark_eV": -5.3, "upper_mark_eV": -1.5}, "Ga 4s": {"electrons_per_atom": 1.0, "centre_eV": -8.01, "lower_mark_eV": -10.2, "upper_mark_eV": -3.6}, "Ga 4p": {"electrons_per_atom": 2.2, "centre_eV": -4.39, "lower_mark_eV": -8.0, "upper_mark_eV": -1.5}}, "states_at_the_fermi_level_per_eV_per_atom": 0.65, "mean_states_per_eV_per_atom_in_ranges_from_the_fermi_level": {"−1.5 to 0 eV": 0.49, "−0.3 to 0 eV": 0.55, "0 to 0.3 eV": 0.92, "0 to 1.5 eV": 1.49}, "shares_at_the_fermi_level_percent": {"V 3d": 62, "Ru 4d": 33, "Ga 4p": 1, "Ga 4s": 1, "the rest": 3}, "states_at_the_fermi_level_per_eV_per_atom_of_its_element": {"V 3d": 1.21, "Ru 4d": 0.42, "Ga 4s": 0.021, "Ga 4p": 0.048}}, "ground_state": {"method": "r²SCAN", "program": "our DFT code", "energy_above_hull_meV_per_atom": 43, "magnetic_order": "ferromagnetic", "kind_of_order_is_decided_in_this_method": false}, "notes_on_the_results": {"notes": ["Within 1.5 eV of the Fermi level the density of states, per eV and atom and averaged over about 0.1 eV, is highest (1.93) at +1.00 eV. Within 1.5 eV of the Fermi level it is lowest (0.15) at −0.60 eV.", "The remaining notes are on the crystal's structure and ground state.", "The magnetic order is undecided, since the lowest states are too close to rank with confidence. DFT often gives a metal weak moments that the real one lacks, so this one's may not be real."]}, "run_times": {"this_property": ["Our DFT code, r²SCAN single point with density of states (6 atoms, 576 k-points, 3,872-point k-mesh for the density of states, spin-polarised): 24 s on 16 vCPUs (AMD EPYC)."]}}